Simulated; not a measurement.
{"formula": "Cs(O2)4", "space_group": "Immm", "property": "relaxed structure and formation energy", "method": {"name": "r²SCAN+rVV10", "program": "dft", "known_error": "On layered crystals in our tests, it missed measured formation enthalpies by 0.08 eV per atom and volumes by 1.9% on average. Its competing phases and elements may have used any of our builds. Put on one zero, their energies agreed within 0.13 meV per atom in nine of ten, but about one magnetic run in fifty ended in another state."}, "notes": ["DFT took every step of the relaxation. No distortion of lower symmetry was looked for, except any that an order of spins or orbitals brings, so the crystal may be unstable against one.", "The hull is built from a list of measured and predicted phases of these elements, in the same method. Most of those were relaxed by a learned potential and then loosely by DFT, which in a few left the potential's cell as it was.", "A label such as O1 counts that element's sites, in the structure's order.", "The formation energy is relative to bcc Cs and O₂ molecules.", "Its gap is called direct or indirect in the zone of the magnetic cell, which is twice as large as the crystal's primitive cell and folds its bands.", "Where the moments lie on non-metals, the gap in r²SCAN+rVV10 can be far narrower than a hybrid functional's.", "r²SCAN+rVV10 can choose the wrong magnetic order, or give one to a crystal that really has none."], "caution": "Some of these results are doubtful; see the notes after them.", "values": {"formation_energy_eV_per_atom": -0.417, "energy_above_hull_meV_per_atom": 0, "cohesive_energy_eV_per_atom": 3.04, "band_gap_eV": 0.62, "gap_is_direct": false, "least_direct_gap_eV": 0.76, "density_g_per_cm3": 3.21, "volume_Å3_per_atom": 14.98, "magnetic_order": "antiferromagnetic", "kind_of_order_is_decided_in_this_method": true, "net_moment_μB_per_formula_unit": 0.0, "dimensions_of_bonding": 3, "is_polar": false, "nearest_neighbours_Å": {"O–O": 1.22, "Cs–O": 3.29}, "neighbours": {"Cs": "24 O at 3.29 to 3.55 Å", "O1": "1 O at 1.24 Å and 3 Cs (2 at 3.35 and 1 at 3.44 Å)", "O2": "1 O at 1.22 Å and 3 Cs (1 at 3.29 and 2 at 3.55 Å)"}, "lowest_mixture_of_other_formulas": [{"formula": "O2", "space_group": "C2/m", "share_of_atoms": 0.667, "formation_energy_eV_per_atom": -0.068, "structure_is_from": "the Materials Project"}, {"formula": "CsO2", "space_group": "C2/c", "share_of_atoms": 0.333, "formation_energy_eV_per_atom": -1.017, "structure_is_from": "our own calculations"}], "energy_above_that_mixture_meV_per_atom": -33}, "structure": {"cell": {"a": 6.09, "b": 6.426, "c": 6.89}, "sites": [["Cs", "2a", 0, 0, 0], ["O", "8l", 0, 0.305, 0.4097], ["O", "8m", 0.2728, 0, 0.4114]], "relaxed_in": "r²SCAN+rVV10", "before_relaxation": {"source": "a guess, made by putting other elements into another crystal's structure, and relaxing or resizing it with learned potentials", "space_group": "C2/m", "cell": {"a": 10.143, "b": 7.877, "c": 5.117, "beta": 112.68}, "sites": [["Cs", "2a", 0, 0, 0], ["O", "4i", 0.3276, 0, 0.4113], ["O", "4i", 0.3903, 0, 0.6682], ["O", "8j", 0.033, 0.3079, 0.6294]]}}, "notes_on_the_results": {"notes": ["The crystal's relaxation began in space group C2/m with 9 atoms in the primitive cell, and ended within 0.03 Å of the higher symmetry of space group Immm.", "The crystal's strongest bonds, judged by their lengths, formed chains before its relaxation, and now form a three-dimensional network. A bond that joins them, Cs–O, has shortened from 4.63 to 3.29 Å.", "Started from a learned potential's guess instead, DFT relaxes the crystal into another form, which isn't clearly lower.", "Learned potentials relaxed some other structures of this formula and put them higher, and DFT didn't calculate them, so one may still be lower.", "In its magnetic order, a distortion strains the crystal by up to 0.4% and shifts atoms by up to 0.01 Å, which is averaged out in the structure that is given."]}, "run_times": {"relaxation_and_ground_state": ["The learned potential PET-MAD, first guess at the structure, which DFT may not use (9 atoms): 22 s on 4 vCPUs (AMD EPYC).", "r²SCAN+rVV10 single point, 22 runs (9 atoms): from 6 s (96 k-points, light settings) to 24 s (108 k-points, spin-polarised, light settings) on 4 vCPUs (Intel Xeon), summing to 5.2 min.", "r²SCAN+rVV10 single point, 25 runs (spin-polarised): from 3 s (18 atoms, 48 k-points, light settings) to 50 s (9 atoms, 576 k-points) on 16 vCPUs, summing to 4.6 min.", "r²SCAN+rVV10 relaxation, 17 runs: from 5 s (9 atoms, 4×4×4 k-mesh, spin-polarised, 2 steps) to 51 s (18 atoms, 320 k-points, spin-polarised, 2 steps) on 16 vCPUs, summing to 7.1 min.", "r²SCAN+rVV10 relaxation, unconverged (18 atoms, 168 k-points, spin-polarised, 30 steps): 2.5 min on 16 vCPUs (Intel Xeon).", "r²SCAN+rVV10 single point with band energies, 3 runs (18 atoms, 140 k-points, spin-polarised): from 19 s (bands at 15 k-points) to 61 s (bands at 246 k-points) on 16 vCPUs (Intel Xeon), summing to 1.8 min.", "Together these used 4.6 vCPU-hours."]}}